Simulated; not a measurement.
{"what": "Modifying a surface, as before an etch: added Cl, on bare Ge(111), with adatoms and rest atoms (2×2)", "coverage": "16 Cl atoms in the cell, which is 9.6 per nm², or 4/3 for each (1×1) cell of the unreconstructed face", "series": "The coverage changes, through 2, 4, 6, 8, 12, 16, 18 and 24 in the cell.", "method": "Plane-wave PAW DFT in our DFT code, with a smooth cutoff centred on 570 eV, a Γ-centred 3×3 mesh, a dipole correction, and Gaussian smearing of 0.02 eV, extrapolated to zero. Slabs and gases were relaxed in r²SCAN+rVV10. RPBE, rev-vdW-DF2 and HSE06 are single points on the r²SCAN+rVV10 structures and lattice, and of those only rev-vdW-DF2 has dispersion. The cell keeps the untreated lattice, so a modified layer can be strained. Energies have no zero-point, thermal or spin–orbit terms, and none is a barrier. Each slab's energy had a search for lower electronic states, spin-polarised ones included (a lighter one in HSE06). Each gas is the lowest of a few shapes, in each functional's own lowest spin, which needn't be the measured ground state.", "starting_surface": "Ge₇₅H₁₂, over 166.3 Å². The slab was cut from the bulk crystal, with 3 bilayers, adatoms on T4 sites and an H-capped back. The lowest bilayer and its H are held. The (2×2) pattern is a model of the real face's larger c(2×8) reconstruction.", "search": "Basin hopping with short anneals, on the learned potentials PET-MAD-XS and PET-MAD-S (1.6), which have no spin, tried 11,058 structures, with the added atoms on the surface, in its bonds and beneath it. From the lowest, 400 more were tried on another learned potential. The lowest structures on like materials and at a neighbouring coverage (after a further search) were also tried here, first on a learned potential. The surface's own atoms could move, but none was added or lost. A structure didn't count if a molecule had come off, if two like added atoms had bonded, if one lay among the held atoms, or if it stood over 6 Å above the starting top. DFT calculated 20 of them and relaxed 10, with PET-MAD-S choosing the optimiser's steps. The lowest in this cell needn't be the real surface's form, nor one that it can reach.", "known_errors": "This kind's check against measurements passed for structures, and missed for energies and levels. In r²SCAN+rVV10, 25 bond lengths of adatoms on metals, Si and Ge were off by a mean 1.3% (0.03 Å), and the commonest site was right in all 30 layers, though for I on Ni(100) the lowest structure was a rebuilt one, and not the measured overlayer. It overbound H, O, Cl and I on metals by a mean 12% of the bond to the free atom (0.41 eV in 14 cases, against a mark of 8%), and by 28% in the four with a halogen. On those 14, rev-vdW-DF2 erred by 12% and RPBE by 5%. They take the lowest calculated coverage, which can be below the measured one. In r²SCAN+rVV10, eight changes of a work function, ionisation energy or electron affinity were off by a mean 38% (0.51 eV, against a mark of 25%), and 11 of 12 measured signs were right. The largest error was 87% (2.6 eV), for O on diamond, where the search found a rebuilt layer that the real surface needn't have. No binding energy was checked on a semiconductor. Against nine measured enthalpies of reactions among main-group gases, the bare electronic energies were off by a mean 2% (0.16 eV) in r²SCAN+rVV10, 8% in RPBE, 5% in rev-vdW-DF2 and 2% in HSE06. Against four of tungsten's fluorides, which also lack spin–orbit coupling, r²SCAN+rVV10 overbound by a mean 7% (0.9 eV). Removal energies haven't been checked against measurements, and aren't etch rates. They can jump by several eV between coverages, with how well the hole heals. Of about 1,600 whose remaining atoms another calculation also reached, a fifth were over 10% lower with the rest in its lowest known form. RPBE's removal energies can be far below the others'. In one test each on Si, TiN and HfO₂, relaxing the slabs in RPBE at its own volume raised them by 1, 5 and 19% (up to 0.65 eV), which closed under a fifth of that difference. A second search, twice as hard and from another seed, ended over 0.05 eV a cell above or below the first in 3 of 78 plain overlayers, and in 33 of 76 rebuilt layers. Those 33 differed by a median 3% of the mean reaction energy (0.04 eV), and four by over 10%. On the same structures and one k-point, VASP differed from our DFT code by a mean 0.7% in both 173 reaction energies (0.01 eV) and 100 removal energies (0.03 eV). Lower structures can still have been missed. A rebuilt layer's shift of levels depends on the structure that its search ended in, which all the methods share. In 76 such layers a second search moved it by a mean 22% (0.24 eV) in r²SCAN+rVV10, and by up to 2 eV, with a change of sign. It moved 78 plain overlayers' shifts by a mean 4%, and seven of those by 0.05 to 0.5 eV.", "lowest_structure_in_r²SCAN+rVV10": "Back bonds broken in the cell: 11. Added atoms that lie beneath a neighbour: 0. Atoms other than H, N, O, S and halogens that lie over 1.2 Å from the starting places that they best match: 3 Ge (up to 6.3 Å; 1 lifted by over 1.5 Å, and at most 3.2). New bonds among the surface's own atoms: 3 Ge–Ge.", "reaction_energies_eV (negative is downhill)": [{"reaction": "1/2 Cl₂(g) → Cl(surface)", "mean_from_the_starting_surface": {"r²SCAN+rVV10": -2.04, "RPBE": -1.52, "rev-vdW-DF2": -1.79, "HSE06": -1.84}, "methods_on_its_sign": "they agree", "mean_from_12_to_16_in_the_cell": {"r²SCAN+rVV10": -1.51, "RPBE": -1.08, "rev-vdW-DF2": -1.3, "HSE06": -1.31}}, {"reaction": "Cl(g) → Cl(surface)", "mean_from_the_starting_surface": {"r²SCAN+rVV10": -3.35, "RPBE": -2.82, "rev-vdW-DF2": -3.2, "HSE06": -3.14}, "methods_on_its_sign": "they agree"}, {"reaction": "HCl(g) → Cl(surface) + 1/2 H₂(g)", "mean_from_the_starting_surface": {"r²SCAN+rVV10": -1.08, "RPBE": -0.62, "rev-vdW-DF2": -0.92, "HSE06": -0.86}, "methods_on_its_sign": "they agree"}], "taking_off_an_atom": {"about": "The energy to take one atom of the surface into the gas, alone or with ligands from within 5 Å. PET-MAD-S ranked up to 12 unlike atoms that have enough within that reach, mostly with only their own and the nearest others, and DFT relaxed what the easiest of those left behind. That had no further search, so each value is an upper bound on its reaction's energy in this cell. A lone atom was taken from a modified site. Bonds and moves are net changes, since a like atom can drop into the hole. Only these products were tried.", "from_this_surface": [{"leaves_as": "GeCl₃(g)", "its_unpaired_electrons_in_r²SCAN+rVV10": 1, "energy_eV": {"r²SCAN+rVV10": 2.13, "RPBE": 0.96, "rev-vdW-DF2": 1.89, "HSE06": 1.64}, "methods_on_the_sign": "they agree", "bonds_cut": {"Ge–Ge": 1}, "its_ligands": "It had 3 of its 3 ligands already. For this product no atom was tried with its neighbours' ligands, which could cost less.", "atoms_tried": 1, "largest_move_of_the_rest_Å": 0.79}, {"leaves_as": "GeCl₂(g)", "its_unpaired_electrons_in_r²SCAN+rVV10": 0, "energy_eV": {"r²SCAN+rVV10": 0.99, "RPBE": 0.11, "rev-vdW-DF2": 0.71, "HSE06": 0.54}, "methods_on_the_sign": "they agree", "bonds_cut": {"Ge–Ge": 1, "Ge–Cl": 1}, "net_bonds_gained_by_the_rest": {"Ge–Cl": 1}, "its_ligands": "It had 2 of its 2 ligands already.", "atoms_tried": 3, "largest_move_of_the_rest_Å": 2.29}, {"leaves_as": "GeCl₄(g)", "its_unpaired_electrons_in_r²SCAN+rVV10": 0, "energy_eV": {"r²SCAN+rVV10": 1.09, "RPBE": -0.09, "rev-vdW-DF2": 0.83, "HSE06": 0.41}, "methods_on_the_sign": "they disagree, though the two with dispersion agree", "bonds_cut": {"Ge–Ge": 1, "Ge–Cl": 1}, "net_bonds_gained_by_the_rest": {"Ge–Cl": 1}, "its_ligands": "It had 3 of its 4 ligands, and took 1 from other atoms.", "atoms_tried": 3, "largest_move_of_the_rest_Å": 0.61}], "from_the_starting_surface": [{"leaves_as": "Ge(g)", "its_unpaired_electrons_in_r²SCAN+rVV10": 2, "energy_eV": {"r²SCAN+rVV10": 4.41, "RPBE": 3.93, "rev-vdW-DF2": 4.42, "HSE06": 4.14}, "methods_on_the_sign": "they agree", "bonds_cut": {"Ge–Ge": 4}, "atoms_tried": 5, "largest_move_of_the_rest_Å": 0.51}]}, "the_modified_layer": {"about": "All in r²SCAN+rVV10, as means over each group. For the surface's own atoms, two numbers are the values before and after the modification. Bonds are judged by distance. A back bond joins two of the starting surface's atoms, other than H and terminal groups, and counts as broken once it's 25% longer or another atom has gone into it. ICOHP (more negative for a stronger covalent bond, and not a bond energy) and the bond order ICOBI come from our DFT code's own, still provisional projection, and compare only between bonds of the same elements. Bader's charges are left out where their basins are in doubt. Löwdin's depend on the projection, and show only trends.", "added_atoms": [{"atoms": "16 Cl, bonded to 1 Ge", "height_over_those_Å": 1.66, "Bader_charge_e": -0.51, "Löwdin_charge_e": -0.19, "Cl–Ge": {"length_Å": 2.152, "range_Å": [2.13, 2.18], "ICOHP_eV": -6.45, "ICOBI": 0.9}}], "lowest_and_highest_added_atom_over_the_starting_top_Å": [0.65, 4.73], "mean_distance_to_the_nearest_like_added_atom_Å": {"Cl": 3.44}, "the_surface's_atoms": [{"atoms": "11 Ge, bonded to 1 Cl of the added atoms", "rise_Å": -0.04, "Bader_charge_e": [0.0, 0.52], "change_of_Löwdin_charge_e": 0.33, "back_bonds_an_atom": {"before": 3.7, "kept": 2.7, "broken": 1.0, "new": {"Ge": 0.3}}, "kept_back_bonds": {"to": "Ge", "length_Å": [2.493, 2.438], "ICOHP_eV": [-4.79, -5.27], "ICOBI": [0.86, 0.861]}}, {"atoms": "1 Ge, bonded to 2 Cl of the added atoms", "rise_Å": 1.24, "Bader_charge_e": [0.14, 1.02], "change_of_Löwdin_charge_e": 0.47, "back_bonds_an_atom": {"before": 4.0, "kept": 1.0, "broken": 3.0, "new": {"Ge": 1.0}}, "kept_back_bonds": {"to": "Ge", "length_Å": [2.634, 2.516], "ICOHP_eV": [-3.59, -4.76], "ICOBI": [0.764, 0.789]}}, {"atoms": "1 lifted Ge, bonded to 3 Cl of the added atoms", "rise_Å": 3.23, "Bader_charge_e": [0.14, 1.48], "change_of_Löwdin_charge_e": 0.71, "back_bonds_an_atom": {"before": 4.0, "kept": 0.0, "broken": 4.0, "new": {"Ge": 1.0}}}], "broken_back_bonds_in_the_cell": 11}, "levels_eV": {"about": "The edges are the highest filled and lowest empty levels on the mesh, from the vacuum over the top face. The whole slab's are often states of its untreated back, so the upper half's take only levels with a third or more of their weight above about the starting slab's middle, and can jump by 1 eV or more as a level crosses that share. They are a thin slab's, which may be surface states, and aren't the bulk's ionisation energy or electron affinity.", "edges": {"r²SCAN+rVV10": {"before": {"whole_slab": [-4.66, -4.32], "upper_half": [-4.66, -4.32]}, "after": {"whole_slab": [-6.32, -5.57], "upper_half": [-6.32, -5.57]}}, "HSE06": {"before": {"whole_slab": [-4.73, -4.1], "upper_half": [-4.73, -4.1]}, "after": {"whole_slab": [-6.57, -5.45], "upper_half": [-6.57, -5.45]}}}, "rise_of_the_vacuum_level_over_the_held_atoms'_potential": {"r²SCAN+rVV10": 1.59, "RPBE": 1.63, "rev-vdW-DF2": 1.62, "HSE06": 1.76}}, "other_structures": {"others_that_r²SCAN+rVV10_relaxed_to_within_0.01_to_0.2_eV_a_cell": 2}, "structure": {"about": "Relaxed in r²SCAN+rVV10, in Cartesian Å, and without its 60 deepest atoms.", "cell": [[13.856, 0.0, 0.0], [-6.928, 12.0, 0.0], [0.0, 0.0, 30.0]], "added": ["Cl 9.84 0.87 16.93", "Cl 9.23 4.10 15.84", "Cl 6.76 1.72 15.70", "Cl 1.86 9.93 14.71", "Cl 5.17 10.17 14.40", "Cl 12.01 2.02 14.21", "Cl 3.55 6.13 13.01", "Cl 7.13 7.76 12.99", "Cl 0.28 4.28 12.98", "Cl 10.46 5.84 12.98", "Cl -3.37 9.99 12.98", "Cl 3.61 2.05 12.97", "Cl 6.96 3.95 12.96", "Cl -0.20 7.95 12.95", "Cl 0.57 0.04 12.94", "Cl 7.00 0.08 12.85"], "others": ["Ge 8.85 2.04 15.43", "Ge 3.36 10.79 13.45", "Ge 10.12 1.31 13.43", "Ge 3.40 10.05 11.04", "Ge 10.27 1.96 11.01", "Ge 0.00 4.03 10.86", "Ge 3.45 6.02 10.86", "Ge 6.93 7.98 10.86", "Ge 0.05 0.01 10.85", "Ge 10.39 5.98 10.83", "Ge -3.48 10.01 10.82", "Ge 3.47 2.01 10.82", "Ge -0.04 7.99 10.81", "Ge 6.91 4.00 10.80", "Ge 6.93 0.00 10.68", "Ge 12.62 2.00 10.23", "Ge 5.72 10.01 10.20", "Ge 2.30 8.05 10.13", "Ge 9.23 3.97 10.08", "Ge 9.23 8.00 10.06", "Ge 2.30 4.01 10.06", "Ge 5.75 6.01 10.05", "Ge -1.17 5.99 10.02", "Ge -1.18 9.99 10.02", "Ge 2.32 0.01 10.00", "Ge 5.76 2.02 10.00", "Ge 2.33 11.98 9.99"]}, "beyond_DFT": {"method": "The RPA is exact exchange and the random-phase approximation's correlation on PBEsol's orbitals, in our DFT code, as single points without spin on the r²SCAN+rVV10 structures, and rSE adds renormalised single excitations. The slabs have one shifted k-point, or 2×2 where that needed a large correction, and 10 Å or more of vacuum, and the response a cutoff of 200 eV, with our DFT code's own corrections for the mesh and that cutoff. A 2×2 mesh moved three such energies by at most 2%, and six with large corrections by 1 to 22% (about 0.02 eV at most). 400 eV moved three on Si(100) by about 1%. These values haven't been checked against measurements.", "k_mesh": "1×1", "reaction": "1/2 Cl₂(g) → Cl(surface)", "mean_from_the_starting_surface_eV": {"RPA": -1.89, "RPA+rSE": -2.02}}, "run_times": ["r²SCAN+rVV10 relaxation of the starting surface in our DFT code, with other functionals' single points (87 atoms): 3,707 s on 16 vCPUs (Intel Xeon Platinum 8375C).", "r²SCAN+rVV10 relaxations of a gas in our DFT code, with other functionals' single points, 8 runs (1 to 5 atoms): 29 to 517 s each on 8 vCPUs (AMD EPYC).", "relaxations with the treatment undone, on the learned potential PET-MAD-S (1.6): 42 s on 16 vCPUs (AMD EPYC 9755).", "r²SCAN+rVV10 relaxations of the surfaces that products leave behind, in our DFT code, with other functionals' single points, 2 runs (86 to 99 atoms): 6,227 to 8,936 s each on 32 vCPUs (AMD EPYC 9755).", "HSE06 single points in our DFT code, from r²SCAN+rVV10's states, 2 runs (87 to 103 atoms): 128 to 257 s each on one H100.", "basin hopping on the learned potentials PET-MAD-XS and PET-MAD-S (1.6), 3 runs (103 atoms): 2,060 to 2,605 s each on 16 vCPUs (AMD EPYC, Intel Xeon).", "random changes to structures, with no calculation, 2 runs: 5 to 6 s each on 4 vCPUs (AMD EPYC, Intel Xeon).", "relaxations with a learned potential, and not DFT, 4 runs (103 atoms): 1 to 26 s each on one shared H100.", "r²SCAN+rVV10 relaxations of a coverage's candidates in our DFT code, with other functionals' single points (103 atoms): 15,744 s on 16 vCPUs (Intel Xeon Platinum 8488C).", "the RPA on PBEsol's orbitals, in our DFT code, 3 runs (2 to 103 atoms): 15 to 137 s each on one H100."]}